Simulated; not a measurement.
{"formula": "In2S3", "space_group": "R-3c", "property": "point defect", "of": {"defect": "Zn on In's site"}, "method": {"name": "HSE06 supercell at one k-point, with the atoms held where r²SCAN left them after a search in PBEsol, and corrected for its size", "program": "VASP 6.6.1, with our DFT code for the band gap and the permittivities, and pydefect 0.10.1 for the correction", "known_error": "Only two deep acceptors' levels were checked, which were 0.06 and 0.13 eV deeper than measured."}, "notes": ["Charges from +3 to −1 were calculated, in a supercell of 50 atoms whose images lie 9.6 Å apart. There, at one mean-value k-point, away from Γ, VASP relaxed 17 defect structures with PBEsol, and then, with r²SCAN, the best at each charge that the defect held. A relaxation stops, often at its first step in the second functional, once it is predicted to gain under 4 meV more in the first or 8 meV in the second, and that gain is counted. One that runs out of steps may have up to 50 meV left. The size correction (after Kumagai and Oba) uses a static permittivity of 17 to 22 by axis.", "VASP then ran HSE06 on six of the defect's structures and on the perfect cell, with the atoms held. Those are the states that were stable in r²SCAN or might become so, and the hybrid hasn't tested any other charge. The valence-band top is the perfect cell's highest level, moved by r²SCAN's step from its k-point to the true top, and the gap of 1.4 eV is HSE06's by our DFT code.", "This Zn has no valence electron left to give once the defect's charge is −1, so at +3 the further holes are on the host's atoms, some of which may have formed a new bond. Only the nearest neighbours are listed, so longer bonds may be left out.", "The remaining notes are on the crystal's structure and ground state.", "The measured crystal that matches it was made under high pressure, and may be only metastable at normal pressure.", "A real form can lie above another if it is made at high pressure or temperature. DFT can also misrank two forms, as r²SCAN puts rutile above anatase, and hcp Co above bcc."], "values": {"host_band_gap_eV": 1.39, "stable_charges": [3, -1], "transition_levels": [{"charges": "+3/-1", "above_valence_band_eV": 0.75, "below_conduction_band_eV": 0.65}]}, "structure": {"cell": {"a": 6.6, "c": 17.729}, "sites": [["In", "12c", 0, 0, 0.1456], ["S", "18e", 0.2996, 0, 0.25]], "relaxed_in": "r²SCAN", "starting_structure": "a measured one from the Crystallography Open Database"}, "ground_state": {"method": "r²SCAN", "program": "our DFT code", "energy_above_hull_meV_per_atom": 21, "magnetic_order": "none"}, "notes_on_the_results": {"notes": ["As the Fermi level rises through the gap, the defect's charge goes from +3 to −1. (+3/−1) lies 0.75 eV above the valence-band top and 0.65 eV below the conduction-band bottom. It takes more than one electron at once (negative U), and there the charge +2 lies 0.41 eV higher, +1 lies 0.44 eV higher and 0 lies 0.40 eV higher.", "Counting from the valence-band top, the study from r²SCAN's energies, in the same gap, has (+3/−1) at 0.67 eV.", "At a charge of −1, it has 6 S at 2.42 to 2.79 Å, where In had 6 S at 2.57 to 2.71 Å. At a charge of +3, it has 4 S at 2.25 to 2.45 Å, where In had 6 S at 2.57 to 2.71 Å (of which 2 S are now 2.91 to 3.24 Å away), and lies 0.9 Å off the site, and one S atom has moved 2.0 Å off its site.", "The remaining notes are on the crystal's structure and ground state.", "The crystal lies 21 meV per atom above another structure of this formula, a measured one (COD 4000813) in space group I4_1/amd.", "At its size, the gap in r²SCAN is typically 20 to 40% too narrow, by our tests, and can be under half the real one."]}, "run_times": {"this_property": ["Our DFT code, r²SCAN single point (10 atoms, 50 k-points): 3 s on 4 vCPUs (AMD EPYC 9R45).", "Our DFT code, HSE06 single point with band energies (10 atoms, 4×4×4 k-mesh, bands at 2 k-points): 26 s on 16 vCPUs (AMD EPYC).", "Our DFT code, r²SCAN single point with band energies (10 atoms, 108 k-points, bands at 4 k-points): 4 s on 4 vCPUs (AMD EPYC 9R45).", "Our DFT code, r²SCAN DFPT Γ-point phonons, permittivity and Born charges with their ground state (10 atoms, 100 k-points, 8×8×8 k-mesh for the density and further k-points of its own for the field's response): 2.5 min on 4 vCPUs (Intel Xeon 6975P-C).", "pydefect, finite-size charge corrections, 26 runs: 2 to 3 s each on 4 vCPUs, summing to 57 s.", "Its runs, timed or not, include those on the perfect crystal, and the semilocal search for the defect's structures."]}}